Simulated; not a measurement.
{"formula": "Na3Mn2SbO6", "space_group": "C2/m", "property": "Mössbauer parameters", "of": {"nucleus": "121Sb"}, "method": {"name": "r²SCAN", "program": "dft", "known_error": "In our tests its isomer shifts missed 16 measured ones by 0.5 mm/s on average, and its quadrupole couplings missed 83 measured ones of various elements, three of them Sb's, by 10% in the median."}, "notes": ["Those differ slightly, which adds to the error of any difference between the runs, and can by itself fail a check.", "The parameters are for atoms at rest. Velocities are for the γ ray of 37.13 keV. They are calculated without the U, on the structure and in the magnetic order that r²SCAN+U gave. The coupling is eQVzz, for the ground level's tabulated quadrupole moment Q of −543 mb (Stone, IAEA, INDC(NDS)-0833, 2021).", "The hyperfine field rests on the calculated magnetic order, leaves out its orbital and dipolar parts, and isn't given as a value. At Sb in Pd₂MnSb it was 15% too large (Phys. Rev. C 13, OSTI 7362589).", "The isomer shift is against InSb, from the density at the nucleus by a straight line that is fitted to the measured shifts of 16 sites. In our tests that line put InSb itself at +0.47 mm/s, and not at zero. How well it ranks similar crystals hasn't been tested.", "Spin–orbit coupling is left out, which can move the gradients at and beside Sb. In our tests it moved some heavy elements' by next to nothing, and Bi's in Bi₂Se₃ by over half.", "The gradients are those of the magnetic state, whose order, uneven filling of the orbitals or slight distortion can give a site a gradient or an asymmetry that the structure's symmetry forbids.", "Where the asymmetry is near 1, the signs and Vzz's axis say little.", "The remaining notes are on the crystal's structure and ground state.", "In our tests on oxides of divalent Mn or Ni, the gap in r²SCAN with a U was mostly too narrow, by up to 1.8 eV.", "r²SCAN+U can choose the wrong magnetic order, or give one to a crystal that really has none."], "values": {"sites": {"Sb": {"isomer_shift_mm_per_s": 7.36, "quadrupole_coupling_mm_per_s": 0.69, "Vzz_1e21_V_per_m2": -1.58, "asymmetry": 0.96, "Vzz_axis": "at 18° to its shortest bond (to O)", "contact_hyperfine_field_T": null}}}, "structure": {"cell": {"a": 5.502, "b": 9.498, "c": 5.689, "beta": 109.13}, "sites": [["Na", "2a", 0, 0, 0], ["Na", "4g", 0, 0.3285, 0], ["Mn", "4h", 0, 0.1663, 0.5], ["Sb", "2d", 0, 0.5, 0.5], ["O", "4i", 0.2651, 0, 0.7063], ["O", "8j", 0.2224, 0.3471, 0.7102]], "relaxed_in": "r²SCAN+U (U = 1.7 eV on Mn)", "starting_structure": "a measured one from the Crystallography Open Database"}, "ground_state": {"method": "r²SCAN+U", "program": "dft", "energy_above_hull_meV_per_atom": 0, "magnetic_order": "antiferromagnetic"}, "notes_on_the_results": {"notes": ["At Sb the calculation gives a contact hyperfine field of zero.", "By Löwdin's projections, Sb's valence shell holds 1.04 s and 1.88 p electrons, of which the p orbital along the axis of Vzz holds 0.63 electrons, and the two across it 0.62 each on average. These counts move charge from anions to cations, so they compare only between sites with like neighbours, and to about 0.03 electron. In our tests an imbalance of under 0.2 electron followed the gradient poorly. In a few test crystals an s electron was worth about −19 mm/s of shift, and a p electron +1."]}, "run_times": {"this_property": ["r²SCAN single point (12 atoms, 64 k-points, spin-polarised): 10 s on 4 vCPUs (AMD EPYC).", "r²SCAN single point (12 atoms, 256 k-points, spin-polarised): 10 s on 16 vCPUs (AMD EPYC).", "r²SCAN single point with electric field gradients (12 atoms, 256 k-points, spin-polarised): 21 s on 16 vCPUs (AMD EPYC).", "r²SCAN single point (12 atoms, 256 k-points, spin-polarised): 27 s on 16 vCPUs (AMD EPYC).", "Together these used 16 vCPU-minutes."]}}